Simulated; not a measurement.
{"formula": "LaSiTe3", "space_group": "P2_1/c", "property": "electric field gradients and quadrupole couplings", "method": {"name": "r²SCAN+rVV10", "program": "dft", "known_error": "In our tests on 74 crystals, 83 quadrupole couplings of various elements lay typically 10% from the measured ones, and within 25% four times in five, though small ones can be far off."}, "notes": ["The gradients are for atoms at rest. Vzz is the tensor's principal value of largest size. A coupling is the size of eQVzz/h, for the isotope's tabulated quadrupole moment Q (Stone, IAEA, INDC(NDS)-0833, 2021). A site's number counts its element's sites in the structure's order.", "Spin–orbit coupling is left out, which can move the gradients at and beside Te. In our tests it moved some heavy elements' by next to nothing, and Bi's in Bi₂Se₃ by over half.", "The remaining notes are on the crystal's structure and ground state.", "The gap in r²SCAN+rVV10 is typically 20 to 30% too narrow, by our tests.", "With spin–orbit coupling a gap in r²SCAN+rVV10 is usually too narrow, so it needn't be nearer the real one than the gap without."], "caution": "Some of these results are doubtful; see the notes after them.", "structure": {"cell": {"a": 7.375, "b": 8.463, "c": 12.472, "beta": 124.43}, "sites": [["La", "4e", 0.2092, 0.1228, 0.2505], ["Si", "4e", 0.1337, 0.5936, 0.0623], ["Te", "4e", 0.09, 0.1828, 0.9389], ["Te", "4e", 0.2887, 0.6892, 0.9397], ["Te", "4e", 0.4122, 0.0266, 0.777]], "relaxed_in": "r²SCAN+rVV10", "starting_structure": "a calculated one from the Alexandria database"}, "values": {"sites": {"La": {"Vzz_1e21_V_per_m2": -5.11, "asymmetry": 0.9, "Vzz_axis": "at 38° to its shortest bond (to Te)", "isotope": "139La", "quadrupole_coupling_size_MHz": 25.5, "highest_NQR_line_MHz": 4.98}, "Si": {"Vzz_1e21_V_per_m2": -2.89, "asymmetry": 0.34}, "Te1": {"Vzz_1e21_V_per_m2": 37.4, "asymmetry": 0.22}, "Te2": {"Vzz_1e21_V_per_m2": 37.0, "asymmetry": 0.27}, "Te3": {"Vzz_1e21_V_per_m2": 41.6, "asymmetry": 0.3}}}, "ground_state": {"method": "r²SCAN+rVV10", "program": "dft", "energy_above_hull_meV_per_atom": 1, "magnetic_order": "none"}, "notes_on_the_results": {"notes": ["Where the asymmetry is near 1, Vzz's sign and axis say little."]}, "run_times": {"this_property": ["r²SCAN+rVV10 single point with electric field gradients (20 atoms, 60 k-points): 16 s on 16 vCPUs (AMD EPYC)."]}}